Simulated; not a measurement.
{"formula": "AgI", "space_group": "F-43m", "property": "Seebeck coefficient against doping and temperature", "of": {"carriers": "holes"}, "method": {"name": "Boltzmann equation at a constant relaxation time, on HSE06's bands with spin–orbit coupling, as our own script fitted them to its levels and r²SCAN's", "program": "The DFT code and BoltzTraP2 26.3.1", "known_error": "In our only tests with gaps over 1 eV in r²SCAN, on three oxides and TiCoSb, whose gaps reach 2.2 eV, it fell short of all 14 measured coefficients, typically by a third."}, "notes": ["BoltzTraP2 interpolated the bands from 59 k-points that symmetry leaves distinct, and misses further points near the edges by about 1 meV.", "Each mass is that of one parabolic band with as many holes and the same conductivity or Seebeck coefficient.", "While one sign of carrier conducts, the coefficient depends on how the relaxation time changes with energy, and not on its length. The second set of values has scattering in proportion to the density of states, which in doped crystals missed measurements by more, nearly always falling short, and sometimes had the wrong sign.", "The highest power factor is sought among the dopings of 10¹⁷ to 10²¹ per cm³ that give the coefficient the carriers' own sign, and leave the Fermi level within 0.5 eV of the gap.", "Doping only moves the Fermi level in the static crystal's bands, which is crude at 10²¹ per cm³. Phonon drag and polarons are left out, and whether the crystal can be so doped or so heated isn't calculated.", "The remaining notes are on the crystal's structure and ground state.", "A real form can lie above another if it is made at high pressure or temperature. DFT can also misrank two forms, as r²SCAN puts rutile above anatase, and hcp Co above bcc.", "r²SCAN+rVV10 puts Cu's and Ag's filled d levels too high, so such a compound's gap is typically 1 to 2 eV too narrow, and can close.", "With spin–orbit coupling a gap in r²SCAN+rVV10 is usually too narrow, so it needn't be nearer the real one than the gap without."], "structure": {"cell": {"a": 6.518}, "sites": [["Ag", "4a", 0, 0, 0], ["I", "4c", 0.25, 0.25, 0.25]], "relaxed_in": "r²SCAN+rVV10", "starting_structure": "a measured one from the Crystallography Open Database"}, "values": {"net_doping_per_cm3": [1e+18, 1e+19, 1e+20, 1e+21], "seebeck_coefficient_microvolt_per_K": {"300 K": [505, 309, 132, 36], "600 K": [597, 400, 210, 72], "900 K": [654, 456, 263, 106]}, "seebeck_coefficient_with_scattering_by_density_of_states_microvolt_per_K": {"300 K": [455, 261, 93, 15], "600 K": [543, 346, 160, 33], "900 K": [595, 397, 205, 54]}, "conductivity_over_relaxation_time_1e18_per_ohm_m_s": {"300 K": [0.039, 0.39, 3.9, 32], "600 K": [0.038, 0.37, 3.7, 32], "900 K": [0.035, 0.35, 3.5, 31]}, "fermi_level_below_the_valence_band_top_eV": {"300 K": [-0.09, -0.03, 0.06, 0.29], "600 K": [-0.23, -0.11, 0.03, 0.28], "900 K": [-0.4, -0.22, -0.03, 0.26]}, "conductivity_mass_in_electron_masses": {"300 K": [0.71, 0.72, 0.73, 0.88], "600 K": [0.75, 0.75, 0.77, 0.89], "900 K": [0.8, 0.8, 0.81, 0.92]}, "seebeck_mass_in_electron_masses": {"300 K": [1.1, 1.1, 1.1, 1.2], "600 K": [1.1, 1.1, 1.1, 1.2], "900 K": [1.2, 1.2, 1.2, 1.3]}, "highest_power_factor_over_relaxation_time_1e10_W_per_m_K2_s": {"300 K": 6.7, "600 K": 19, "900 K": 35}, "doping_at_that_power_factor_per_cm3": {"300 K": 1e+20, "600 K": 3e+20, "900 K": 7e+20}, "seebeck_coefficient_at_that_power_factor_microvolt_per_K": {"300 K": 135, "600 K": 134, "900 K": 124}, "gap_of_these_bands_eV": 2.23}, "ground_state": {"method": "r²SCAN+rVV10", "program": "dft", "energy_above_hull_meV_per_atom": 22, "magnetic_order": "none"}, "notes_on_the_results": {"notes": ["The bands are r²SCAN's, corrected by a fit to HSE06's own levels at 48 k-points. Near the edges the fit misses a point that is left out of it by about 2 meV, on average.", "The bands have a gap of 2.23 eV, against a gap of 1.60 eV in r²SCAN with spin–orbit coupling.", "Within 0.3 eV of their top, the valence bands have maxima at Γ (one valley, shared by 2 bands).", "The remaining notes are on the crystal's structure and ground state.", "The crystal lies 22 meV per atom above another structure of this formula, one from the Materials Project in space group P6_3mc."]}, "run_times": {"this_property": ["r²SCAN single point, 2 runs (2 atoms): 4 s (5×5×5 k-mesh) and 5 s (8×8×8 k-mesh) on 4 vCPUs (AMD EPYC).", "r²SCAN single point with band energies, 2 runs (2 atoms, 5×5×5 k-mesh): 4 s (bands at 47 k-points) and 4 s (bands at 2 k-points) on 4 vCPUs (AMD EPYC).", "r²SCAN+SOC single point with band energies, 5 runs (2 atoms, 5×5×5 k-mesh): from 8 s (bands at 2 k-points) to 14 s (bands at 36 k-points) on 4 vCPUs (Intel Xeon), summing to 50 s.", "Gaussian-process model of a hybrid's correction to the bands, 3 runs: 1 to 2 s each on 4 vCPUs (AMD EPYC), summing to 5 s.", "HSE06+SOC single point with band energies, 2 runs (2 atoms, 4×4×4 k-mesh, light settings): 45 s (bands at 12 k-points) and 49 s (bands at 28 k-points) on 16 vCPUs (Intel Xeon).", "BoltzTraP2, band interpolation and Boltzmann transport (2 atoms, 8 bands, 59 irreducible k-points): 8 s on 4 vCPUs (AMD EPYC).", "BoltzTraP2, band interpolation and search for valleys (2 atoms, 8 bands, 59 irreducible k-points): 5 s on 4 vCPUs (AMD EPYC).", "Together these used 31 vCPU-minutes."]}}